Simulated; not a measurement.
{"formula": "La3SnO", "space_group": "Cmmm", "property": "electric field gradients and quadrupole couplings", "method": {"name": "r²SCAN+rVV10", "program": "dft", "known_error": "In our tests on 74 crystals, 83 quadrupole couplings of various elements lay typically 10% from the measured ones, and within 25% four times in five, though small ones can be far off."}, "notes": ["The gradients are for atoms at rest. Vzz is the tensor's principal value of largest size. A coupling is the size of eQVzz/h, for the isotope's tabulated quadrupole moment Q (Stone, IAEA, INDC(NDS)-0833, 2021). A site's number counts its element's sites in the structure's order.", "Spin–orbit coupling is left out, which can move the gradients at and beside Sn. In our tests it moved some heavy elements' by next to nothing, and Bi's in Bi₂Se₃ by over half."], "caution": "Some of these results are doubtful; see the notes after them.", "structure": {"cell": {"a": 6.972, "b": 15.233, "c": 4.901}, "sites": [["La", "4e", 0.25, 0.25, 0], ["La", "4g", 0.2475, 0, 0], ["La", "4j", 0, 0.363, 0.5], ["Sn", "4j", 0, 0.1324, 0.5], ["O", "4i", 0, 0.3771, 0]], "relaxed_in": "r²SCAN+rVV10", "starting_structure": "a calculated one from the Alexandria database"}, "values": {"sites": {"La1": {"Vzz_1e21_V_per_m2": -6.96, "asymmetry": 0.51, "Vzz_axis": "at 25° to its shortest bond (to O)", "isotope": "139La", "quadrupole_coupling_size_MHz": 34.7, "highest_NQR_line_MHz": 7.23}, "La2": {"Vzz_1e21_V_per_m2": -10.2, "asymmetry": 0.57, "Vzz_axis": "along b", "isotope": "139La", "quadrupole_coupling_size_MHz": 50.7, "highest_NQR_line_MHz": 10.5}, "La3": {"Vzz_1e21_V_per_m2": -15.5, "asymmetry": 0.23, "Vzz_axis": "along c (towards a neighbouring O)", "isotope": "139La", "quadrupole_coupling_size_MHz": 77.2, "highest_NQR_line_MHz": 16.4}, "Sn": {"Vzz_1e21_V_per_m2": 7.73, "asymmetry": 0.43}, "O": {"Vzz_1e21_V_per_m2": -2.6, "asymmetry": 0.04, "isotope": "17O", "quadrupole_coupling_size_MHz": 1.61, "highest_NQR_line_MHz": 0.483}}}, "ground_state": {"method": "r²SCAN+rVV10", "program": "dft", "energy_above_hull_meV_per_atom": 58, "magnetic_order": "none"}, "notes_on_the_results": {"notes": ["At Sn and O, a coarser mesh of k-points may change the gradient by up to a quarter, or by 0.04 × 10²¹ V/m² where it is small.", "The remaining notes are on the crystal's structure and ground state.", "The crystal lies 58 meV per atom above another structure of this formula, one from Alexandria in space group Pm-3m."]}, "run_times": {"this_property": ["r²SCAN+rVV10 single point with electric field gradients, 2 runs (10 atoms): 20 s (880 k-points) and 28 s (1,536 k-points) on 16 vCPUs (AMD EPYC)."]}}